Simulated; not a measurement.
{"formula": "Cu2MgGeTe4", "space_group": "I-42m", "property": "relaxed structure and formation energy", "method": {"name": "r²SCAN+rVV10", "program": "dft", "known_error": "On compounds with a large volume per atom in our tests, it missed measured formation enthalpies by 0.06 eV per atom and volumes by 1.7% on average. Its competing phases and elements may have used any of our builds. Put on one zero, their energies agreed within 0.13 meV per atom in nine of ten, but about one magnetic run in fifty ended in another state."}, "notes": ["A learned potential took the relaxation's first steps, and DFT finished it. No distortion of lower symmetry was looked for, except any that an order of spins or orbitals brings, so the crystal may be unstable against one.", "The values with spin–orbit coupling rest on a further run, with no atom moved. All the others leave it out.", "The hull is built from a list of measured and predicted phases of these elements, in the same method. Most of those were relaxed by a learned potential and then loosely by DFT, which in a few left the potential's cell as it was.", "In our tests the cohesive energies of 22 transition metals missed by 0.4 eV per atom on average, and a compound carries its elements' errors in proportion.", "The formation energy is relative to fcc Cu, hcp Mg, diamond Ge and trigonal Te.", "Our list of phases has no other structure of this formula, so none was compared.", "Its two gaps alone don't show whether spin–orbit coupling has inverted the bands.", "r²SCAN+rVV10 puts Cu's and Ag's filled d levels too high, so such a compound's gap is typically 0.6 to 1.1 eV too narrow, and can close.", "With spin–orbit coupling a gap in r²SCAN+rVV10 is usually too narrow, unless the bands are inverted, so it needn't be nearer the real one than the gap without."], "caution": "Some of these results are doubtful; see the notes after them.", "values": {"formation_energy_eV_per_atom": -0.31, "energy_above_hull_meV_per_atom": 31, "cohesive_energy_eV_per_atom": 3.33, "band_gap_eV": 0.36, "gap_is_direct": false, "least_direct_gap_eV": 0.42, "density_g_per_cm3": 5.44, "volume_Å3_per_atom": 28.02, "magnetic_order": "none", "formation_energy_with_spin_orbit_eV_per_atom": -0.303, "band_gap_with_spin_orbit_eV": 0.21, "least_direct_gap_with_spin_orbit_eV": 0.25, "dimensions_of_bonding": 3, "is_polar": false, "nearest_neighbours_Å": {"Cu–Te": 2.56, "Ge–Te": 2.63, "Mg–Te": 2.79}, "neighbours": {"Cu": "4 Te at 2.56 Å [CuTe₄ tetrahedron, angles 106 to 116°]", "Mg": "4 Te at 2.79 Å [MgTe₄ tetrahedron]", "Ge": "4 Te at 2.63 Å [GeTe₄ tetrahedron, angles 104 to 112°]", "Te": "2 Cu at 2.56 Å, 1 Ge at 2.63 Å and 1 Mg at 2.79 Å"}, "lowest_mixture_of_other_formulas": [{"formula": "Cu3GeTe4", "space_group": "I-42m", "share_of_atoms": 0.667, "formation_energy_eV_per_atom": -0.117, "structure_is_by_analogy": true}, {"formula": "MgTe", "space_group": "P6_3mc", "share_of_atoms": 0.25, "formation_energy_eV_per_atom": -1.029, "structure_is_from": "the Materials Project"}, {"formula": "GeTe", "space_group": "R-3m", "share_of_atoms": 0.083, "formation_energy_eV_per_atom": -0.069, "structure_is_from": "Alexandria"}], "energy_above_that_mixture_meV_per_atom": 31}, "structure": {"cell": {"a": 6.142, "c": 11.887}, "sites": [["Cu", "4d", 0, 0.5, 0.25], ["Mg", "2a", 0, 0, 0], ["Ge", "2b", 0, 0, 0.5], ["Te", "8i", 0.2379, 0.2379, 0.3636]], "relaxed_in": "r²SCAN+rVV10", "before_relaxation": {"source": "a calculated one from the Alexandria database", "space_group": "I-42m", "cell": {"a": 6.226, "c": 12.069}, "sites": [["Cu", "4d", 0, 0.5, 0.25], ["Mg", "2a", 0, 0, 0], ["Ge", "2b", 0, 0, 0.5], ["Te", "8i", 0.2387, 0.2387, 0.3632]]}}, "notes_on_the_results": {"notes": ["With a gap as narrow as this crystal's, r²SCAN+rVV10 can put the wrong valley lowest, as it does in Ge.", "Through its 4 Te, Cu shares corners with 4 Cu (Cu–Te–Cu 116°), 4 Mg and 4 Ge. Through its 4 Te, Mg shares corners with 8 Cu and 4 Ge. Through its 4 Te, Ge shares corners with 8 Cu and 4 Mg.", "No moments survive from a start with parallel spins.", "The band gap is indirect, from Γ to the zone-boundary point k = (0.5, 0.5, 0). The least direct gap lies at Γ. Here k is in the reciprocal axes of the conventional cell."]}, "run_times": {"relaxation_and_ground_state": ["The learned potential PET-MAD, first guess at the structure, which DFT may not use (8 atoms): 9 s on 4 vCPUs (Intel Xeon).", "r²SCAN+rVV10 single point, 4 runs (8 atoms): from 8 s (75 k-points) to 30 s (200 k-points) on 4 vCPUs, summing to 69 s.", "r²SCAN+rVV10 relaxation (8 atoms, 75 k-points, 5 steps): 9 s on 4 vCPUs (AMD EPYC 9R45).", "r²SCAN+rVV10 single point with band energies, 2 runs (8 atoms, 5×5×5 k-mesh): 9 s (bands at 7 k-points) and 22 s (bands at 70 k-points) on 4 vCPUs (AMD EPYC 9R45).", "r²SCAN+rVV10+SOC single point with band energies, 2 runs (8 atoms, 75 k-points): 31 s (bands at 7 k-points) and 50 s (with a search for the band edges over many further k-points) on 4 vCPUs (Intel Xeon).", "Together these used 13 vCPU-minutes."]}}